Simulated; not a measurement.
{"formula": "Rb2Cu3RhF12", "space_group": "R-3m", "property": "relaxed structure and formation energy", "method": {"name": "r²SCAN+U (U = 3 eV on Cu)", "program": "dft", "known_error": "On oxides, oxysalts and halides of mono- and divalent Cu in our tests, each left out of the fit of its elements' energies, it missed measured formation enthalpies by 0.02 eV per atom on average. Its competing phases and elements may have used any of our builds. Put on one zero, their energies agreed within 0.13 meV per atom in nine of ten, but about one magnetic run in fifty ended in another state."}, "notes": ["A learned potential took the relaxation's first steps, and DFT finished it. No distortion of lower symmetry was looked for, except any that an order of spins or orbitals brings, so the crystal may be unstable against one.", "The hull is built from a list of measured and predicted phases of these elements, in the same method. Most of those were relaxed by a learned potential and then loosely by DFT, which in a few left the potential's cell as it was.", "The energies of the metals with a U, and of O₂, F₂ and Cl₂, each have a shift that is fitted to measured formation enthalpies.", "A label such as F1 counts that element's sites, in the structure's order.", "The formation energy is relative to bcc Rb, Cu's fitted energy, fcc Rh and F₂'s fitted energy.", "Our list of phases has no other structure of this formula, so none was compared.", "The calculation leaves out spin–orbit coupling, which is strong on Rh, and can change or remove the moments, and with them the order and any gap.", "r²SCAN+U can choose the wrong magnetic order, or give one to a crystal that really has none.", "Where Cu is beyond divalent, the gap and the moments can be false: r²SCAN with a U gave both to LaCuO₃, whose films are paramagnetic metals (Wang et al., arXiv:2504.07369, 2025)."], "caution": "Some of these results are doubtful; see the notes after them.", "values": {"formation_energy_eV_per_atom": -2.157, "energy_above_hull_meV_per_atom": 21, "band_gap_eV": 0.44, "gap_is_direct": false, "least_direct_gap_eV": 0.48, "density_g_per_cm3": 4.1, "volume_Å3_per_atom": 15.56, "magnetic_order": "ferrimagnetic", "kind_of_order_is_decided_in_this_method": true, "net_moment_μB_per_formula_unit": 0.0, "dimensions_of_bonding": 3, "is_polar": false, "nearest_neighbours_Å": {"Cu–F": 1.9, "Rh–F": 1.92, "Rb–F": 2.95}, "neighbours": {"Rb": "15 F (3 at 2.95 and 12 at 3.32 to 3.53 Å)", "Cu": "6 F (4 at 1.90 and 2 at 2.28 Å) [CuF₆ octahedron, uneven bonds, angles 84 to 96°]", "Rh": "6 F at 1.92 Å [RhF₆ octahedron]", "F1": "2 Cu at 1.90 Å (134° apart) and 1 Rb at 2.95 Å", "F2": "1 Rh at 1.92 Å, 1 Cu at 2.28 Å (Rh–F–Cu 134°) and 3 Rb (1 at 3.32 and 2 at 3.53 Å)"}, "shortest_distances_of_other_pairs_Å": {"Cu–Cu": 3.5, "Cu–Rh": 3.87}, "lowest_mixture_of_other_formulas": [{"formula": "CuF2", "space_group": "P2_1/c", "share_of_atoms": 0.5, "formation_energy_eV_per_atom": -1.878, "structure_is_from": "the Materials Project"}, {"formula": "Rb2RhF6", "space_group": "P-3m1", "share_of_atoms": 0.5, "formation_energy_eV_per_atom": -2.477, "structure_is_from": "the Materials Project"}], "energy_above_that_mixture_meV_per_atom": 21}, "structure": {"cell": {"a": 7.001, "c": 19.797}, "sites": [["Rb", "6c", 0, 0, 0.3935], ["Cu", "9d", 0.5, 0, 0.5], ["Rh", "3a", 0, 0, 0], ["F", "18h", 0.1325, 0.8675, 0.1887], ["F", "18h", 0.1322, 0.8678, 0.9467]], "relaxed_in": "r²SCAN+U (U = 3 eV on Cu)", "before_relaxation": {"source": "a calculated one from the Alexandria database", "space_group": "R-3m", "cell": {"a": 7.144, "c": 19.315}, "sites": [["Rb", "6c", 0, 0, 0.3859], ["Cu", "9d", 0.5, 0, 0.5], ["Rh", "3a", 0, 0, 0], ["F", "18h", 0.1332, 0.8668, 0.1881], ["F", "18h", 0.1346, 0.8654, 0.9452]]}}, "notes_on_the_results": {"notes": ["Through its 6 F, Cu shares corners with 4 Cu (Cu–F–Cu 134°) and 2 Rh. Through its 6 F, Rh shares corners with 6 Cu. That count leaves out Rb.", "In its magnetic order, a distortion strains the crystal by up to 0.3% and shifts atoms by up to 0.04 Å, which is averaged out in the structure that is given. Before that averaging, 2/3 of Cu has 6 F (4 at 1.90 and 2 at 2.30 Å) and 1/3 has 6 F (4 at 1.90 and 2 at 2.26 Å).", "Occupations of the d shells' natural orbitals, out of 1 for each spin, with U = 3 eV on Cu: Cu, majority 1.00 × 2, 0.99 × 3 and minority 1.00 × 2, 0.99, 0.98, 0.22.", "The electrons with a U may settle in several states, and this is the lowest that a search found in this cell.", "The band gap is indirect, from Γ to the zone-boundary point k = (0, 0, 1.5). Both edges of the gap belong to the spin of the positive moments. The least direct gap within one spin lies at the zone-boundary point k = (0.5, 0, 0.5). Here k is in the reciprocal axes of the conventional cell.", "The crystal has moments on Rh, which has no U, and in our tests on such compounds the gap in r²SCAN+U was typically a third of HSE06's."]}, "run_times": {"relaxation_and_ground_state": ["The learned potential PET-MAD, first guess at the structure, which DFT may not use (18 atoms): 16 s on 4 vCPUs (AMD EPYC).", "r²SCAN+U single point, 11 runs (18 atoms): from 11 s (50 k-points, light settings) to 57 s (50 k-points, spin-polarised, light settings) on 4 vCPUs (Intel Xeon), summing to 6.0 min.", "r²SCAN+U single point, 8 runs (spin-polarised): from 21 s (18 atoms, 162 k-points) to 87 s (36 atoms, 100 k-points) on 16 vCPUs (Intel Xeon), summing to 5.2 min.", "r²SCAN+U search for the lowest filling of the orbitals, 3 runs (18 atoms, spin-polarised, light settings): from 39 s (16 k-points) to 8.2 min (12 k-points) on 4 vCPUs (Intel Xeon), summing to 16 min.", "r²SCAN+U relaxation, 4 runs (spin-polarised): from 33 s (18 atoms, 72 k-points, 8 steps) to 87 s (36 atoms, 36 k-points, 6 steps) on 16 vCPUs (Intel Xeon), summing to 3.3 min.", "r²SCAN+U single point (18 atoms, 50 k-points, spin-polarised, light settings): 33 s on 4 vCPUs (Intel Xeon).", "r²SCAN+U single point (36 atoms, 25 k-points, spin-polarised, light settings): 13 s on 16 vCPUs (AMD EPYC).", "r²SCAN+U single point with band energies, 2 runs (18 atoms, 200 k-points, spin-polarised): 53 s (bands at 25 k-points) and 75 s (bands at 132 k-points) on 16 vCPUs (Intel Xeon).", "Together these used 4.4 vCPU-hours."]}}